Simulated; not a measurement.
{"compound": "Ag4(C10H17N2)4", "formula": "C40H68Ag4N8", "g_per_mol": 1092.5, "ligands_with_charges_guessed_from_their_bond_lengths": {"C10H17N2": "CC1(C)CC2CC(C)(C)[N-]C2=N1, bound by 2 N to 2 metal atoms"}, "crystal": "The start is a measured structure (at 100 K, Tong et al., 2019, doi:10.1039/c9dt01202h; COD 7049910). Some of its sites were disordered, and only one of each was kept. As it's used here, it's in Fddd and is made of molecules, with 2 C40H68Ag4N8 in a primitive cell.", "method": "Plane-wave PAW DFT in VASP 6.6.1, at 520 eV, without spin–orbit coupling. rev-vdW-DF2 relaxed the crystal, with its cell and in its starting symmetry unless a mode at Γ proved clearly unstable, and the free molecule. r²SCAN-D4, r²SCAN+rVV10 and, in all but the dearest crystals, PBE0-D4 are single points on those structures. The compound is taken to stay this crystal and to evaporate whole: melting, other crystal forms, the loss of a ligand and decomposition weren't calculated, so a value doesn't show that it can be sublimed. Each molecule is in a cube that keeps it over 9 Å from its images, with a dipole correction. The crystal's k-mesh is 2×2×1 for its energies, in a primitive cell of 11.2×12.7×17.4 Å, and repeats over at least 10.5 Å for its relaxation. PBE0's exact exchange is cut off at 7 Å in both phases. No other size of molecule was tried in the vapour. Every method shares rev-vdW-DF2's harmonic vibrations. The crystal has no thermal expansion or disorder, which overstates the entropy of sublimation and the pressure. The gas is ideal, with one conformer and any mirror image. Above its melting point the real pressure is the liquid's, which is lower. The vibrations come from finite differences, of 0.015 Å in the gas and 0.015 Å in the crystal, in a cell of 240 atoms at one k-point, with Phonopy and no dipole–dipole correction. Imaginary modes count as real, and none as under 8 cm⁻¹. By our own approximation, each group that can turn has a weak further spring, so that its entropy tends to a free rotor's and doesn't grow without limit.", "known_errors": ["In a check against measurements, rev-vdW-DF2 met our marks for enthalpies and temperatures, but missed our mark for changes between like compounds. They're mostly halides, carbonyls, cyclopentadienyls and β-diketonates, with no amide or alkoxide. Some vibrations, single points and gases' shapes were redone after its first scores.", "On 69 measured crystals the enthalpy's mean error was 13% in rev-vdW-DF2, 13% in r²SCAN-D4, 19% in r²SCAN+rVV10 and 11% in PBE0-D4, with biases of +8%, +3%, +17% and +3%. Part of that is the measurements', as two of one compound differ by 13% on average, in the 39 that have several. In rev-vdW-DF2 the change between 92 like pairs was off by 14 kJ/mol (81% of its mean size), with the right sign in 40 of the 53 changes of 10 kJ/mol or more.", "On 29, the kelvins at which a measured pressure is reached were off by 8%, 12%, 8% and 12%, in that order of methods, and the pressures by a mean 1.0, 1.6, 1.0 and 1.7 powers of ten. For the 16 metal-organics, hypothetical packings included, log10 of the calculated pressure over the measured one averaged +1.2, +1.9, +0.1 and +2.4, and 9 M(acac)3's entropies of sublimation were 12 to 20% too high, which r²SCAN+rVV10's high enthalpies offset.", "Hypothetical packings were off by 24% in 25 enthalpies and 15% in 6 temperatures, in rev-vdW-DF2. The worst temperature, ZrBr4's, was off by -44%.", "A second DFT program, our DFT code, repeated 44 early crystals' static energies on the same structures. It differed by a mean 1.5% in r²SCAN+rVV10, but was always lower in rev-vdW-DF2: by 4 to 7% for compounds with carbon, and by up to 18% for halides.", "In small crystals, 680 eV (six tested) or finer grids (five) moved the static energies by 0.6% at most. Another 3 Å on the least vacuum and the mesh's least repeat (eleven) moved them by up to 0.3%, or 2% in SbI3. A larger cell for the vibrations moved six crystals' entropies by up to 1.6%, and their lowest optical modes by up to 7%, but in 39 whose first cell had forces of over 0.04 eV/Å it moved the entropy by up to 6%, and in 17 of those a low mode by 10 to 58%. ", "For a random 30 early molecules of over 35 atoms, a longer search of the gas's shapes, from another seed, gained at most 0.6 kJ/mol (0.3% of the static energy). "], "spin": {"net_unpaired_electrons": "0", "about": "No other spin of the crystal's own molecule was calculated. The monomer's spin was chosen separately."}, "sublimation": [{"change": "Ag4(C10H17N2)4, crystal → Ag4(C10H17N2)4, gas", "static_energy_kJ_per_mol": {"rev-vdW-DF2": 221.3, "r²SCAN-D4": 199.3, "r²SCAN+rVV10": 236.7, "PBE0-D4": 191.1, "range": "45.6 kJ/mol, 21% of their mean size"}, "enthalpy_at_298_K_kJ_per_mol": {"rev-vdW-DF2": 217.0, "r²SCAN-D4": 194.9, "r²SCAN+rVV10": 232.4, "PBE0-D4": 186.8, "range": "45.6 kJ/mol, 22% of their mean size"}, "entropy_at_298_K_and_1_bar_J_per_mol_K": 307, "zero_point_change_kJ_per_mol": -5.8}, {"change": "1/4 Ag4(C10H17N2)4, crystal → AgC10H17N2 (the monomer), gas", "static_energy_kJ_per_mol": {"rev-vdW-DF2": 305.4, "r²SCAN-D4": 315.3, "r²SCAN+rVV10": 329.1, "PBE0-D4": 299.9, "range": "29.2 kJ/mol, 9% of their mean size"}, "enthalpy_at_298_K_kJ_per_mol": {"rev-vdW-DF2": 298.0, "r²SCAN-D4": 307.9, "r²SCAN+rVV10": 321.7, "PBE0-D4": 292.4, "range": "29.3 kJ/mol, 10% of their mean size"}, "entropy_at_298_K_and_1_bar_J_per_mol_K": 246, "zero_point_change_kJ_per_mol": -7.4}], "vapour_pressure_over_the_crystal": {"°C": [25, 275, 325, 375], "log10_Pa": {"r²SCAN-D4": [-13.1, 2.3, 3.9, 5.1], "r²SCAN+rVV10": [-19.7, -1.2, 0.6, 2.1], "PBE0-D4": [-11.7, 3.1, 4.6, 5.8]}, "K_at_which_it_is_133_Pa_(1_Torr)": {"rev-vdW-DF2": 604, "r²SCAN-D4": 542, "r²SCAN+rVV10": 648, "PBE0-D4": 519, "range": "129 K, 22% of their mean size"}, "share_of_the_molecules_there": {"Ag4(C10H17N2)4": {"rev-vdW-DF2": 1.0, "r²SCAN-D4": 1.0, "r²SCAN+rVV10": 1.0, "PBE0-D4": 1.0}, "AgC10H17N2 (the monomer)": {"rev-vdW-DF2": 6.8e-11, "r²SCAN-D4": 8.7e-15, "r²SCAN+rVV10": 4.3e-11, "PBE0-D4": 1.5e-14}}}, "parts_of_the_first_static_energy_kJ_per_mol": {"parting_the_rigid_molecules_in_rev-vdW-DF2": 235.2, "their_relaxing_in_the_gas_in_rev-vdW-DF2": -13.9, "the_D4_term_of_r²SCAN-D4": 158.8, "the_D4_term_of_PBE0-D4": 251.2}, "in_rev-vdW-DF2": {"mean_bonds_Å": {"measured": {"Ag–N": 2.074, "Ag–Ag": 3.096}, "relaxed_crystal": {"Ag–N": 2.074, "Ag–Ag": 3.024}, "gas": {"Ag–N": 2.065, "Ag–Ag": 3.013}}, "crystal": {"density_g_per_cm3": 1.732, "short_contacts_between_molecules_Å": {"C···H": 2.66, "H···H": 2.13, "N···H": 2.85, "Ag···C": 4.17}, "lowest_optical_modes_at_Γ_cm-1": "30 31 31 35 36 40 44 47 47 48 51 52", "space_group": "Fddd", "hall_symbol": "F 2 2 -1d", "cell_Å_and_degrees": [11.205, 22.776, 32.843, 90.0, 90.0, 90.0], "fractional_sites": "Ag 0.2500 0.7500 0.6627; Ag 0.2500 0.6836 0.7500; N 0.0804 0.7162 0.6612; N 0.0766 0.6711 0.7277; C 0.0324 0.6879 0.6923; C 0.9307 0.7711 0.6193; C 0.0699 0.6987 0.5873; C 0.0448 0.5816 0.7696; C 0.9181 0.6701 0.7800; C 0.9099 0.6623 0.6372; C 0.9030 0.6131 0.7126; C 0.9075 0.6658 0.6838; C 0.9978 0.7129 0.6254; C 0.9854 0.6334 0.7483; H 0.8702 0.7806 0.6448; H 0.8771 0.7693 0.5911; H 0.9944 0.8078 0.6166; H 0.1379 0.7331 0.5821; H 0.0122 0.6969 0.5602; H 0.1151 0.6561 0.5904; H 0.1011 0.5564 0.7483; H 0.9763 0.5520 0.7822; H 0.1008 0.5973 0.7949; H 0.8590 0.6424 0.7988; H 0.8637 0.7045 0.7653; H 0.9832 0.6918 0.8000; H 0.8219 0.6675 0.6227; H 0.9478 0.6197 0.6273; H 0.9430 0.5744 0.6978; H 0.8130 0.6010 0.7232; H 0.8428 0.6998 0.6937"}, "gas": {"Ag4(C10H17N2)4": {"search": "The learned potential OrbMol-v2 relaxed 24 shaken starts, with any groups turned, and no other isomer tried. DFT relaxed the shape that it has in the crystal's start, and the potential's lowest. They ended within 0.3 kJ/mol.", "ligand_atoms_at_bonding_distance": "Ag has 2 N (×4)", "dipole_D": 0.02, "symmetry_within_0.3_Å": {"symmetry_number": 4, "is_chiral": true}, "lowest_modes_cm-1": "24 26 28 30 33 41 45 49 52 52 57 58", "structure_Å": "Ag 1.957 0.065 -2.047; Ag -1.957 -0.065 2.047; Ag -1.040 0.477 -0.979; Ag 1.040 -0.477 0.979; N 1.728 2.091 -2.304; N -3.064 -1.479 1.047; N 2.289 -1.957 -1.897; N -0.953 1.344 3.155; N -0.382 2.434 -1.190; N -2.116 -1.288 -1.162; N 1.283 -2.404 0.248; N 1.215 1.258 2.104; C 0.737 2.796 -1.784; C -2.859 -1.823 -0.214; C 1.837 -2.710 -0.909; C 0.285 1.737 2.906; C 3.902 3.302 -2.354; C 2.917 2.349 -4.453; C -3.738 -3.377 2.509; C -5.161 -1.320 2.341; C 2.279 -3.095 -4.111; C 4.389 -2.104 -3.188; C -2.443 3.170 3.956; C -2.145 1.075 5.301; C -2.686 3.329 -1.337; C -1.135 4.110 0.467; C -2.533 -0.936 -3.577; C -1.326 -2.982 -2.784; C 1.563 -3.367 2.512; C -0.284 -4.158 1.017; C 3.657 0.973 2.402; C 2.745 3.029 1.300; C 1.726 4.286 -3.281; C -4.901 -2.829 0.292; C 3.335 -4.116 -2.012; C -0.159 2.660 5.001; C -0.615 4.691 -1.976; C -3.799 -2.667 -2.179; C 2.151 -4.639 0.370; C 2.263 2.616 3.785; C 0.858 4.282 -2.021; C -3.728 -2.966 -0.680; C 2.116 -4.182 -1.089; C 0.754 2.866 3.791; C 2.599 2.999 -3.107; C -4.222 -2.255 1.580; C 3.080 -2.809 -2.834; C -1.458 2.065 4.361; C -1.233 3.645 -0.991; C -2.428 -1.967 -2.455; C 1.162 -3.648 1.065; C 2.499 1.969 2.381; H 3.707 3.851 -1.421; H 4.585 3.904 -2.975; H 4.412 2.360 -2.092; H 3.525 1.439 -4.311; H 3.483 3.042 -5.096; H 1.988 2.064 -4.971; H -3.131 -4.115 1.963; H -4.591 -3.902 2.970; H -3.114 -2.955 3.313; H -4.664 -0.917 3.239; H -6.067 -1.857 2.663; H -5.459 -0.473 1.704; H 1.373 -3.681 -3.893; H 2.887 -3.654 -4.840; H 1.964 -2.147 -4.577; H 4.191 -1.181 -3.759; H 5.027 -2.758 -3.806; H 4.939 -1.833 -2.275; H -1.949 3.945 3.351; H -2.881 3.652 4.846; H -3.261 2.742 3.355; H -3.051 0.659 4.831; H -2.443 1.573 6.238; H -1.468 0.241 5.542; H -2.762 2.925 -2.359; H -3.304 4.240 -1.271; H -3.099 2.582 -0.639; H -1.814 4.958 0.661; H -0.108 4.423 0.714; H -1.406 3.279 1.136; H -3.271 -0.159 -3.320; H -2.844 -1.420 -4.517; H -1.560 -0.445 -3.748; H -1.492 -3.442 -3.773; H -1.289 -3.783 -2.029; H -0.349 -2.474 -2.789; H 2.574 -2.932 2.555; H 1.554 -4.298 3.101; H 0.861 -2.657 2.980; H -0.419 -5.032 1.675; H -0.966 -3.359 1.345; H -0.567 -4.446 -0.008; H 3.459 0.165 3.124; H 4.594 1.479 2.686; H 3.799 0.520 1.407; H 3.725 3.517 1.437; H 1.964 3.805 1.323; H 2.722 2.554 0.308; H 2.341 5.189 -3.415; H 1.084 4.169 -4.172; H -5.444 -3.766 0.493; H -5.621 -2.088 -0.098; H 3.469 -4.994 -2.662; H 4.250 -3.990 -1.407; H -0.365 3.571 5.583; H 0.287 1.910 5.677; H -1.069 4.557 -2.975; H -0.796 5.727 -1.650; H -4.616 -1.951 -2.377; H -3.950 -3.550 -2.818; H 1.867 -5.691 0.530; H 3.164 -4.487 0.783; H 2.520 1.881 4.568; H 2.880 3.514 3.938; H 1.410 4.733 -1.175; H -3.191 -3.917 -0.501; H 1.260 -4.644 -1.618; H 0.520 3.828 3.294"}, "AgC10H17N2 (the monomer)": {"search": "The learned potential OrbMol-v2 relaxed 16 shaken starts, with its groups turned and its ligands swung about the metal. DFT relaxed the shape that it has in the crystal's start, and the potential's lowest. The first ended lower, by 0.3 kJ/mol.", "net_unpaired_electrons": 0, "ligand_atoms_at_bonding_distance": "Ag has 1 N", "dipole_D": 2.59, "symmetry_within_0.3_Å": {"symmetry_number": 1, "is_chiral": true}, "lowest_modes_cm-1": "34 51 68 110 121 182 227 237 243 262 279 292", "structure_Å": "Ag -0.695 0.429 -1.847; N -1.039 0.444 1.188; N 0.440 -0.549 -0.424; C -0.016 -0.251 0.805; C -1.377 1.941 3.114; C -1.912 -0.504 3.303; C 1.918 -2.519 -0.602; C 2.719 -0.267 -1.366; C 0.528 0.228 3.015; C 2.266 -0.654 1.123; C 0.937 -0.723 1.886; C -0.974 0.536 2.673; C 1.853 -1.005 -0.348; H -0.743 2.693 2.620; H -1.273 2.056 4.206; H -2.424 2.144 2.841; H -1.914 -0.427 4.403; H -2.939 -0.347 2.940; H -1.611 -1.527 3.026; H 1.324 -3.067 0.145; H 2.957 -2.884 -0.560; H 1.507 -2.752 -1.596; H 2.399 -0.505 -2.394; H 3.777 -0.559 -1.263; H 2.641 0.822 -1.220; H 0.659 -0.181 4.029; H 1.111 1.163 2.942; H 3.054 -1.325 1.501; H 2.650 0.380 1.152; H 0.702 -1.772 2.150"}}}, "run_times": ["r²SCAN single point on a molecule, to choose its spin, in VASP (120 atoms): 198 s on 32 vCPUs (AMD EPYC).", "rev-vdW-DF2 relaxation of a crystal and its cell in VASP (240 atoms): 968 s on 32 vCPUs (Intel Xeon).", "rev-vdW-DF2 force constants of a crystal by finite differences in VASP, 6 runs (240 atoms): 2,026 to 2,615 s each on 32 vCPUs (AMD EPYC, Intel Xeon).", "phonons and free energies from the force constants, in Phonopy (240 atoms): 10 s on 4 vCPUs (Intel Xeon).", "single points on a crystal, up to r²SCAN+rVV10, in VASP (240 atoms): 1,714 s on 32 vCPUs (AMD EPYC).", "single points on a crystal, up to PBE0, in VASP (240 atoms): 8,608 s on 32 vCPUs (AMD EPYC).", "rev-vdW-DF2 single point on a molecule in its crystal's shape, in VASP (120 atoms): 262 s on 32 vCPUs (Intel Xeon).", "a search of a molecule's shapes, with the learned potential OrbMol-v2, 4 runs (30 to 120 atoms): 20 to 401 s each on 8 vCPUs (AMD EPYC, Intel Xeon).", "rev-vdW-DF2 relaxation of a molecule in VASP, 2 runs (120 atoms): 1,462 to 2,064 s each on 32 vCPUs (AMD EPYC, Intel Xeon).", "rev-vdW-DF2 force constants of a molecule by finite differences in VASP, 14 runs (120 atoms): 1,450 to 3,505 s each on 32 vCPUs (AMD EPYC, Intel Xeon).", "single points on a molecule, up to r²SCAN+rVV10, in VASP (120 atoms): 819 s on 32 vCPUs (AMD EPYC).", "single points on a molecule, up to PBE0, in VASP (120 atoms): 3,960 s on 32 vCPUs (AMD EPYC).", "r²SCAN single point on a molecule, to choose its spin, in VASP, 2 runs (30 atoms): 56 to 99 s each on 16 vCPUs (AMD EPYC, Intel Xeon).", "rev-vdW-DF2 relaxation of a molecule in VASP, 2 runs (30 atoms): 388 to 590 s each on 16 vCPUs (AMD EPYC).", "rev-vdW-DF2 force constants of a molecule by finite differences in VASP, 4 runs (30 atoms): 1,459 to 2,489 s each on 16 vCPUs (AMD EPYC).", "single points on a molecule, up to r²SCAN+rVV10, in VASP (30 atoms): 210 s on 16 vCPUs (Intel Xeon).", "single points on a molecule, up to PBE0, in VASP (30 atoms): 603 s on 16 vCPUs (Intel Xeon)."]}